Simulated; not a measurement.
{"formula": "MgSb2Te4", "space_group": "C2/m", "property": "orbital make-up of the electronic states", "method": {"name": "r²SCAN+rVV10, with Löwdin's projections of the states", "program": "our DFT code", "known_error": "In our tests on 61 crystals, our DFT code and VASP agreed within 0.05 eV on a centre and 1 point on a share nine times in ten, but another choice of orbitals often changes a share by 10 to 60% of itself, and typically moves a centre by 0.1 eV, or by 0.3 for an early metal's d and 0.7 for a metal's p."}, "notes": ["Our DFT code projects the states on free atoms' orbitals, made orthogonal by Löwdin's method, and our own script averages over energy, so counts and shares are approximate.", "A shell's centre is the mean energy of the middle 80% of its filled states, over all its element's atoms, and its marks are the means around their 10% and 90% points. Its count includes its share of the bonds, so a formally empty shell has one too.", "Energies are from the valence-band top, and states are counted down to −17 eV. A shell may have gaps between its marks, so its centre is a mean and needn't be a level. Weight in a distant band can pull a mark far out, and the centre too.", "The shares of the highest filled and the lowest empty state are means over any states that are degenerate with them. Those within 0.3 eV can differ, since a flatter band nearby can outweigh that state.", "The rest of the states lies in shells that aren't named, such as most elements' outer s, or in no orbital, as between the atoms. Most metals' empty p shells aren't projected on, so their neighbours' counts and shares take in part of that weight.", "These states are calculated without spin–orbit coupling, which would split Sb 5p and Te 5p.", "The remaining notes are on the crystal's structure and ground state.", "Without spin–orbit coupling, a narrow gap in r²SCAN+rVV10 of a compound of Sb, Te, Hg or Tl can be too wide as well as too narrow.", "With spin–orbit coupling a gap in r²SCAN+rVV10 is usually too narrow, so it needn't be nearer the real one than the gap without."], "caution": "The crystal's structure or ground state is in some doubt; see the notes after the results.", "values": {"filled_shells": {"Sb 5s": {"electrons_per_atom": 2.0, "centre_eV": -8.82, "lower_mark_eV": -12.4, "upper_mark_eV": -1.5}, "Sb 5p": {"electrons_per_atom": 2.7, "centre_eV": null, "lower_mark_eV": null, "upper_mark_eV": -2.1}, "Te 5s": {"electrons_per_atom": 1.9, "centre_eV": -11.07, "lower_mark_eV": -12.4, "upper_mark_eV": -7.4}, "Te 5p": {"electrons_per_atom": 4.5, "centre_eV": -2.54, "lower_mark_eV": -5.3, "upper_mark_eV": -0.8}}, "shares_within_0.3_eV_of_the_valence_band_top_percent": {"Te 5p": 78, "Sb 5s": 15, "Sb 5p": 3, "Te 5s": 1, "the rest": 3}, "shares_within_0.3_eV_of_the_conduction_band_bottom_percent": {"Sb 5p": 55, "Te 5p": 19, "Te 5s": 12, "the rest": 14}, "shares_of_the_highest_filled_state_percent": {"Te 5p": 80, "Sb 5s": 15, "Sb 5p": 2, "Te 5s": 1, "the rest": 3}, "shares_of_the_lowest_empty_state_percent": {"Sb 5p": 60, "Te 5s": 22, "Te 5p": 8, "the rest": 10}}, "structure": {"cell": {"a": 15.668, "b": 4.266, "c": 7.464, "beta": 116.71}, "sites": [["Mg", "2a", 0, 0, 0], ["Sb", "4i", 0.2587, 0, 0.2743], ["Te", "4i", 0.1182, 0, 0.4542], ["Te", "4i", 0.3806, 0, 0.0387]], "relaxed_in": "r²SCAN+rVV10", "starting_structure": "a calculated one from the Alexandria database"}, "ground_state": {"method": "r²SCAN+rVV10", "program": "our DFT code", "energy_above_hull_meV_per_atom": 52, "magnetic_order": "none"}, "notes_on_the_results": {"notes": ["Part of Sb 5p lies far down, among the s bands, which pull its lower mark down to −9.5 eV, and can pull its centre too, which comes out at −4.07 eV, so neither is given as a value.", "The remaining notes are on the crystal's structure and ground state.", "Another structure of this formula, one from Alexandria in space group R-3m, lies 38 meV per atom below the crystal."]}, "run_times": {"this_property": ["Our DFT code, r²SCAN+rVV10 single point with density of states (7 atoms, 245 k-points, 1,764-point k-mesh for the density of states): 34 s on 16 vCPUs (AMD EPYC)."]}}